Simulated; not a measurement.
{"formula": "Ca2Ni3GaAs4", "space_group": "P-4m2", "property": "plasma frequency and Fermi velocity", "method": {"name": "r²SCAN", "program": "The DFT code and BoltzTraP2 26.3.1", "known_error": "In our tests on 28 metals, its plasma frequencies missed the measured ones by 13% in the median and were mostly too high, most of all in the magnets Fe and FeSn, at 1.7 and 2.6 times the measured."}, "notes": ["BoltzTraP2 interpolated the bands from 1904 irreducible k-points. The sums over the Fermi surface are at 300 K, without spin–orbit coupling. The plasma frequency is Drude's, unscreened. All electrons are taken to have one mean free path λ, which isn't calculated. Correlations that make electrons heavier are left out."], "structure": {"cell": {"a": 4.16, "c": 9.871}, "sites": [["Ca", "2g", 0, 0.5, 0.2634], ["Ni", "1a", 0, 0, 0], ["Ni", "2g", 0, 0.5, 0.6163], ["Ga", "1b", 0.5, 0.5, 0], ["As", "1c", 0.5, 0.5, 0.5], ["As", "1d", 0, 0, 0.5], ["As", "2g", 0, 0.5, 0.8531]], "relaxed_in": "r²SCAN", "starting_structure": "a calculated one from the Alexandria database"}, "values": {"plasma_frequency_eV": 3.16, "rms_fermi_velocity_1e5_m_per_s": 3.8, "resistivity_times_mean_free_path_1e-16_ohm_m2": 20.7, "lowest_plasma_frequency_eV": 2.0, "highest_plasma_frequency_eV": 3.6, "resistivity_times_mean_free_path_along_best_axis_1e-16_ohm_m2": 16.5, "resistivity_times_mean_free_path_along_worst_axis_1e-16_ohm_m2": 42.8}, "ground_state": {"method": "r²SCAN", "program": "dft", "energy_above_hull_meV_per_atom": 112, "magnetic_order": "none"}, "notes_on_the_results": {"notes": ["The plasma frequency is 3.60 eV in the ab plane and 2.00 along c, with a root mean square of 3.16. On their own k-mesh, these sums have 0.45 states per eV and atom at the Fermi level.", "The resistivity times λ is 16.5 × 10⁻¹⁶ Ω m² in the ab plane and 42.8 along c, with a harmonic mean of 20.7."]}, "run_times": {"this_property": ["r²SCAN single point with band energies (10 atoms, 256 k-points, bands at 56 k-points): 26 s on 4 vCPUs (Intel Xeon).", "r²SCAN single point with band energies, 9 runs (10 atoms, 256 k-points): from 10 s (bands at 126 k-points) to 34 s (bands at 765 k-points) on 16 vCPUs, summing to 3.6 min.", "BoltzTraP2, band interpolation and Boltzmann transport, 5 runs (10 atoms, 7 bands): from 3 s (56 irreducible k-points) to 25 s (1,904 irreducible k-points) on 4 vCPUs (Intel Xeon), summing to 41 s.", "Together these used 62 vCPU-minutes."]}}